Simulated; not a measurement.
{"formula": "CsY(SeO4)2", "space_group": "P-3m1", "property": "point defect", "of": {"defect": "interstitial Cs"}, "method": {"name": "r²SCAN supercell at one k-point, searched from several starting structures in PBEsol, corrected for its size, and set against HSE06's band edges", "program": "VASP 6.6.1, with our DFT code for the band edges and the permittivity, and pydefect 0.10.1 for the correction"}, "notes": ["Charges from +1 to −1 were calculated, in a supercell of 48 atoms whose images lie 10.3 Å apart. There, at one mean-value k-point, away from Γ, VASP relaxed five defect structures with PBEsol, and then, with r²SCAN, the best at each charge that the defect held. A relaxation stops, often at its first step in the second functional, once it is predicted to gain under 4 meV more in the first or 8 meV in the second, and that gain is counted. One that runs out of steps may have up to 50 meV left. The size correction (after Kumagai and Oba) uses a static permittivity of 5.4 to 6.9 by axis.", "Only its likeliest places were calculated, so a lower one may have been missed. Only the nearest neighbours are listed, so longer bonds may be left out.", "The remaining notes are on the crystal's structure and ground state.", "The gap in r²SCAN is typically 20 to 30% too narrow, by our tests."], "caution": "Some of these results are doubtful; see the notes after them.", "values": {"stable_charges": null, "transition_levels": null, "formation_energy_with_fermi_level_at_valence_band_top_eV": null, "formation_energy_with_fermi_level_in_mid_gap_eV": null}, "structure": {"cell": {"a": 5.701, "c": 8.629}, "sites": [["Cs", "1a", 0, 0, 0], ["Y", "1b", 0, 0, 0.5], ["Se", "2d", "1/3", "2/3", 0.2735], ["O", "2d", "1/3", "2/3", 0.0866], ["O", "6i", 0.1773, 0.8227, 0.3408]], "relaxed_in": "r²SCAN", "starting_structure": "a calculated one from the Open Quantum Materials Database"}, "ground_state": {"method": "r²SCAN", "program": "our DFT code", "energy_above_hull_meV_per_atom": 9, "magnetic_order": "none"}, "notes_on_the_results": {"notes": ["The perfect crystal gains by a distortion that a defect or a carrier set off in another calculation, so it is probably unstable at 0 K, and these numbers are for the undistorted form.", "The band edges are HSE06's, by our DFT code, 6.2 eV apart. Aligned by the mean electrostatic potential, HSE06's valence-band top lies 0.85 eV below r²SCAN's, and its conduction-band bottom 0.44 eV above r²SCAN's, whose gap is 4.86 eV with the supercell's settings. Unless it is said below, a deep level stays put while those edges move, so its depth changes by that edge's shift.", "The defect's levels aren't settled, since at a charge of 0 and −1 the whole cell rearranged. Started from the same rearrangement, the perfect supercell gains nothing that matters in PBEsol, so the rearrangement is the defect's own, and reaches too far for this cell.", "The study goes on without counting those runs of the defect, so none of the numbers below is settled. That leaves no calculated state at a charge of 0 and −1, though one there may be stable. It may lie far lower, so any formation energy below may be far too high, and any charge beyond those that were calculated is a guess. As the Fermi level rises through the gap, the defect's charge goes from +1 to 0. (+1/0) isn't settled: at a charge of 0, a state that holds its electron may be missing. It isn't known whether the defect can turn negative.", "At a charge of +1, it has 7 O at 2.71 to 3.10 Å.", "Formation energy, not settled: 0.88 eV with the Fermi level in mid-gap (−2.20 eV at the valence-band top and 3.76 eV or less at the conduction-band bottom), with a chemical potential, counted from the element at 0 K, of −3.57 eV for Cs, in equilibrium with solid Cs₂SeO₄ from the Materials Project, solid Y₂O₂(SeO₄) (structure by analogy) and solid Y₂(SeO₃)₃ (structure by analogy). By these energies the crystal can't form from O₂ at 1000 K and 1 bar (−1.10 eV for O), so the growth that needs the least of that gas is taken, whether or not it is the best. Under the conditions that favour it least, it costs 0.42 eV more. Where the energy is below zero, the defect would form until it had moved the Fermi level.", "At a charge of 0 and −1 at least one starting structure didn't settle, or rearranged the whole cell, and is left out. Not every starting structure settled in the search for a distortion that traps an electron at a charge of +1, so a lower state at a charge of 0 may have been missed.", "These further numbers aren't settled. States at a charge of 0 and −1 aren't counted, since the whole cell rearranged. If they are counted, then by r²SCAN's own states, at +1, 0 and −1, (+1/−1) lies 1.88 eV below the conduction-band bottom, the metastable (+1/0) lies 1.65 eV below the conduction-band bottom and the uncounted state at a charge of 0 misses being stable by 0.23 eV.", "The remaining notes are on the crystal's structure and ground state.", "The crystal lies 9 meV per atom above another structure of this formula, one from Alexandria in space group P-3."], "on_the_method": {"known_error": "This sort of defect wasn't checked systematically, but donors' levels deeper than 0.1 eV were 0.4 eV from measured ones on average, and anion vacancies' 0.6 eV; formation energies were 0.5 eV off for Schottky and Frenkel pairs, nearly all in halides, and a like calculation of neutral oxygen vacancies was 0.8 eV off."}}, "run_times": {"this_property": ["Our DFT code, r²SCAN single point (12 atoms, 48 k-points): 8 s on 4 vCPUs (Intel Xeon).", "Our DFT code, HSE06 single point with band energies (12 atoms, 36 k-points, bands at 2 k-points): 37 s on 16 vCPUs (Intel Xeon).", "Our DFT code, r²SCAN single point with band energies (12 atoms, 100 k-points, bands at 4 k-points): 11 s on 4 vCPUs (Intel Xeon).", "Our DFT code, r²SCAN DFPT Γ-point phonons, permittivity and Born charges with their ground state (12 atoms, 48 k-points, further k-points of its own for the field's response): 26 s on 16 vCPUs (Intel Xeon).", "pydefect, finite-size charge corrections, 12 runs: 2 to 3 s each on 4 vCPUs, summing to 27 s.", "Its runs, timed or not, include those on the perfect crystal, and any on an element, but not those behind its hull of competing phases."]}}